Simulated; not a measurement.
{"material": "amorphous Si₀.₇Al₀.₃O₁.₅₉N₀.₁₈ on monolayer MoS₂", "family": "amorphous insulators on monolayer channels", "design": {"channel": "MoS2", "host": "Si", "guest": "Al", "share": 0.3, "nitrogen": 0.1}, "what": "one cell of amorphous Si₀.₇Al₀.₃O₁.₅₉N₀.₁₈", "formula": "Al13N7O69Si30", "method": "Quenched from the melt with the learned potential PET-MAD, which also gave the vibrations, and relaxed with its cell in r²SCAN (our DFT code). The gap with vibrations is from one snapshot, so its difference from the gap at rest is noisy. A gap is at Γ. It passes over one filled level for every 20 anions, and up to as many empty ones that are spread over fewer than ten atoms. The optical permittivity is from r²SCAN in VASP.", "check_against_measurements": {"summary": "This method failed its check, against 20 barriers for holes by photoemission on MoS₂ and WS₂ of one or more layers. A change of insulator was 1.31 eV off (root mean square), where 0.5 was allowed and predicting no change gives 1.28. The values were 1.0 eV off, and the worst, one each of TiO₂ and ZnO, 2.5 eV. Three changes of channel on silica were 0.95 eV off, against 0.57. Six conduction edges by internal photoemission were from 0.4 eV too low to 1.4 eV too high. These figures are from before hydrogen was tethered to the anions in the melt. The channel's gap, which the barrier for electrons subtracts, is unchecked, as are the density, the permittivity and the bonds.", "properties": {}}, "caveats": ["By our own rule, a cell is partly crystallised if its cations' strongest Bragg peak is over half a perfect crystal's. Glassy ones have 0.15 to 0.4 of it, and some lie between.", "The hybrid's gaps of these glasses can miss those of real films by about 2 eV either way. Silica's is 9.9 eV against a measured 8.9 (Afanas'ev and Stesmans, 2000)."], "quench_ps": 13.8, "partly_crystallised": false, "density_g_cm3": 2.407, "optical_permittivity_zz": 2.364, "gap_ev": {"r2scan": 4.54, "hse06": 5.515, "dielectric_dependent_pbe0": 7.922, "dielectric_dependent_pbe0_with_vibrations": 7.698}, "cations": {"Al": {"anions_around": 4.0, "median_bond_angstrom": 1.813}, "Si": {"anions_around": 4.0, "median_bond_angstrom": 1.62}}, "largest_force_left_ev_angstrom": 0.045, "structure_from_learned_potential": {"lattice_angstrom": [[11.873, 0.0, 0.0], [0.0, 11.873, 0.0], [0.0, 0.0, 11.873]], "sites_fractional": [["Al", 0.889, 0.4019, 0.0387], ["N", 0.304, 0.0342, 0.4293], ["Al", 0.5202, 0.646, 0.1116], ["O", 0.2446, 0.3243, 0.74], ["O", 0.989, 0.7451, 0.5938], ["O", 0.3971, 0.7764, 0.6845], ["O", 0.9036, 0.4557, 0.9048], ["Si", 0.6573, 0.9224, 0.6022], ["O", 0.2796, 0.6072, 0.415], ["Al", 0.466, 0.0002, 0.4147], ["O", 0.3089, 0.4366, 0.9106], ["O", 0.9387, 0.5378, 0.5168], ["O", 0.3349, 0.2194, 0.9296], ["N", 0.3916, 0.6623, 0.199], ["Si", 0.4772, 0.1681, 0.2193], ["O", 0.3073, 0.2482, 0.5482], ["O", 0.5132, 0.0912, 0.9553], ["O", 0.2706, 0.6133, 0.0195], ["O", 0.0304, 0.9503, 0.6564], ["O", 0.7007, 0.7139, 0.8686], ["O", 0.0161, 0.5186, 0.7201], ["O", 0.5759, 0.314, 0.9722], ["O", 0.6016, 0.8021, 0.6271], ["O", 0.0684, 0.6672, 0.4087], ["O", 0.6206, 0.7181, 0.179], ["Al", 0.8703, 0.1188, 0.0384], ["Si", 0.0242, 0.5887, 0.1462], ["O", 0.9156, 0.0633, 0.1676], ["Al", 0.0758, 0.3286, 0.4178], ["Si", 0.8253, 0.7581, 0.893], ["Si", 0.2863, 0.7461, 0.7551], ["O", 0.9179, 0.9592, 0.3783], ["Si", 0.0848, 0.2437, 0.0381], ["O", 0.1923, 0.2444, 0.3701], ["O", 0.5966, 0.1618, 0.1471], ["O", 0.9433, 0.2564, 0.0409], ["Si", 0.2518, 0.3574, 0.6099], ["Si", 0.232, 0.8941, 0.9562], ["O", 0.1179, 0.4523, 0.3515], ["O", 0.8359, 0.8737, 0.8267], ["O", 0.8351, 0.7885, 0.0284], ["Si", 0.2825, 0.5899, 0.1513], ["Al", 0.606, 0.2004, 0.8902], ["O", 0.1008, 0.1118, 0.0045], ["Si", 0.9561, 0.6712, 0.4845], ["O", 0.0996, 0.1125, 0.7752], ["N", 0.491, 0.8713, 0.338], ["O", 0.7516, 0.398, 0.0835], ["Si", 0.051, 0.0836, 0.6493], ["O", 0.646, 0.5111, 0.9239], ["Al", 0.6108, 0.8513, 0.2328], ["O", 0.5075, 0.1136, 0.3378], ["O", 0.7428, 0.205, 0.5467], ["O", 0.8925, 0.3549, 0.6296], ["Al", 0.7879, 0.0073, 0.8407], ["Si", 0.0862, 0.8392, 0.6029], ["Si", 0.2412, 0.5548, 0.9019], ["Si", 0.9271, 0.76, 0.1221], ["Si", 0.6156, 0.0603, 0.0574], ["Si", 0.1986, 0.9458, 0.3817], ["N", 0.1539, 0.628, 0.215], ["O", 0.3257, 0.4633, 0.5712], ["Si", 0.5069, 0.7046, 0.6494], ["Si", 0.3785, 0.1068, 0.9947], ["Al", 0.6454, 0.1365, 0.6315], ["O", 0.5024, 0.6671, 0.9669], ["O", 0.763, 0.908, 0.5219], ["O", 0.7032, 0.0082, 0.7073], ["O", 0.7374, 0.8801, 0.2974], ["O", 0.2423, 0.8392, 0.3006], ["O", 0.2295, 0.8499, 0.0811], ["O", 0.1806, 0.7866, 0.6826], ["N", 0.4113, 0.2897, 0.2362], ["O", 0.1067, 0.5466, 0.9044], ["O", 0.5995, 0.2052, 0.748], ["O", 0.9306, 0.1415, 0.631], ["O", 0.132, 0.1254, 0.5484], ["O", 0.8565, 0.7373, 0.4225], ["O", 0.1307, 0.3103, 0.9284], ["Si", 0.8726, 0.2402, 0.5539], ["O", 0.9212, 0.6702, 0.8514], ["Si", 0.6307, 0.4236, 0.0277], ["Si", 0.9797, 0.9804, 0.2567], ["Si", 0.1578, 0.582, 0.3562], ["O", 0.2994, 0.4591, 0.1936], ["O", 0.547, 0.6214, 0.7488], ["O", 0.3068, 0.0068, 0.9433], ["Si", 0.8166, 0.8691, 0.4021], ["O", 0.9463, 0.2667, 0.4405], ["O", 0.1114, 0.382, 0.5659], ["O", 0.6054, 0.9406, 0.1101], ["O", 0.1071, 0.9228, 0.9027], ["O", 0.5436, 0.4852, 0.1252], ["O", 0.4704, 0.631, 0.5397], ["O", 0.9226, 0.063, 0.9007], ["O", 0.9109, 0.646, 0.2028], ["O", 0.5672, 0.0196, 0.5507], ["Al", 0.2604, 0.3107, 0.2352], ["Si", 0.0603, 0.0488, 0.8902], ["O", 0.1086, 0.0156, 0.303], ["O", 0.386, 0.1011, 0.1302], ["Si", 0.2566, 0.3171, 0.8763], ["N", 0.0027, 0.8558, 0.1924], ["Si", 0.5956, 0.629, 0.8781], ["O", 0.2799, 0.6132, 0.7852], ["Si", 0.2427, 0.1557, 0.4706], ["Al", 0.1444, 0.7958, 0.1831], ["Si", 0.3887, 0.5423, 0.4751], ["Al", 0.451, 0.4356, 0.2387], ["N", 0.7244, 0.0976, 0.9643], ["O", 0.1508, 0.2711, 0.1496], ["O", 0.2903, 0.8062, 0.8741], ["O", 0.0011, 0.4612, 0.1168], ["Al", 0.3839, 0.7823, 0.2897], ["O", 0.4578, 0.4809, 0.3786], ["O", 0.1392, 0.8792, 0.4846], ["Si", 0.9822, 0.5485, 0.8497], ["Si", 0.9851, 0.4506, 0.6112], ["O", 0.0345, 0.6936, 0.0542]]}, "structure_after_r2scan": {"lattice_angstrom": [[11.685, 0.034, -0.128], [0.034, 12.084, 0.187], [-0.128, 0.187, 11.706]], "sites_fractional": [["Al", 0.8905, 0.3998, 0.0409], ["N", 0.305, 0.0353, 0.4275], ["Al", 0.5256, 0.6459, 0.1206], ["O", 0.2503, 0.3191, 0.739], ["O", 0.985, 0.7479, 0.5924], ["O", 0.3837, 0.773, 0.6691], ["O", 0.8982, 0.4544, 0.9039], ["Si", 0.6548, 0.9217, 0.6032], ["O", 0.2793, 0.5986, 0.4206], ["Al", 0.4669, 0.9996, 0.4125], ["O", 0.3047, 0.4363, 0.9111], ["O", 0.9348, 0.5427, 0.5168], ["O", 0.3316, 0.2213, 0.9355], ["N", 0.3954, 0.6606, 0.208], ["Si", 0.4851, 0.1682, 0.2198], ["O", 0.3071, 0.2441, 0.5466], ["O", 0.5127, 0.098, 0.954], ["O", 0.2742, 0.6088, 0.0237], ["O", 0.0174, 0.9545, 0.6466], ["O", 0.6961, 0.718, 0.8601], ["O", 0.0164, 0.5129, 0.7208], ["O", 0.5792, 0.3183, 0.9677], ["O", 0.5955, 0.8044, 0.6298], ["O", 0.0696, 0.67, 0.4119], ["O", 0.6248, 0.7205, 0.1881], ["Al", 0.8723, 0.1197, 0.0348], ["Si", 0.025, 0.588, 0.1462], ["O", 0.9141, 0.0605, 0.1659], ["Al", 0.0731, 0.3301, 0.4138], ["Si", 0.8233, 0.757, 0.8899], ["Si", 0.2831, 0.7508, 0.758], ["O", 0.9228, 0.9539, 0.3816], ["Si", 0.0864, 0.2416, 0.0319], ["O", 0.192, 0.2485, 0.365], ["O", 0.6048, 0.1567, 0.1473], ["O", 0.9438, 0.2551, 0.0393], ["Si", 0.2553, 0.3524, 0.6075], ["Si", 0.2407, 0.8927, 0.9579], ["O", 0.1072, 0.4576, 0.3539], ["O", 0.8391, 0.8747, 0.8285], ["O", 0.8281, 0.7803, 0.0279], ["Si", 0.2857, 0.5892, 0.1587], ["Al", 0.6059, 0.2054, 0.887], ["O", 0.1048, 0.1122, 0.0032], ["Si", 0.9538, 0.6738, 0.4839], ["O", 0.1053, 0.1047, 0.7704], ["N", 0.4923, 0.8739, 0.3361], ["O", 0.7533, 0.3954, 0.0892], ["Si", 0.0475, 0.0838, 0.6443], ["O", 0.647, 0.5165, 0.9269], ["Al", 0.6109, 0.854, 0.231], ["O", 0.5155, 0.114, 0.3416], ["O", 0.7365, 0.2076, 0.5409], ["O", 0.8877, 0.3575, 0.6237], ["Al", 0.7893, 0.0061, 0.8405], ["Si", 0.0791, 0.8439, 0.605], ["Si", 0.2384, 0.5544, 0.906], ["Si", 0.925, 0.7572, 0.1234], ["Si", 0.6181, 0.06, 0.0551], ["Si", 0.2014, 0.944, 0.3829], ["N", 0.1554, 0.6282, 0.2179], ["O", 0.335, 0.4553, 0.5753], ["Si", 0.5008, 0.706, 0.6465], ["Si", 0.3786, 0.1083, 0.9979], ["Al", 0.6418, 0.1349, 0.627], ["O", 0.505, 0.6709, 0.9743], ["O", 0.7601, 0.9047, 0.5222], ["O", 0.7031, 0.0074, 0.706], ["O", 0.7386, 0.8924, 0.2924], ["O", 0.243, 0.8368, 0.3052], ["O", 0.2373, 0.8423, 0.0838], ["O", 0.1673, 0.7972, 0.7005], ["N", 0.4202, 0.2893, 0.2314], ["O", 0.1023, 0.5469, 0.9104], ["O", 0.5969, 0.2032, 0.7428], ["O", 0.9284, 0.1491, 0.632], ["O", 0.1278, 0.1248, 0.5408], ["O", 0.8514, 0.7389, 0.4177], ["O", 0.1241, 0.3097, 0.918], ["Si", 0.8674, 0.2451, 0.5495], ["O", 0.9159, 0.667, 0.8475], ["Si", 0.6314, 0.4245, 0.0289], ["Si", 0.9792, 0.9751, 0.2556], ["Si", 0.1549, 0.5815, 0.3608], ["O", 0.3018, 0.459, 0.2021], ["O", 0.535, 0.6248, 0.7531], ["O", 0.3096, 0.0078, 0.9483], ["Si", 0.8153, 0.8707, 0.4021], ["O", 0.9414, 0.2711, 0.4352], ["O", 0.1113, 0.3801, 0.565], ["O", 0.6012, 0.9393, 0.1027], ["O", 0.1111, 0.9222, 0.9076], ["O", 0.547, 0.4853, 0.1285], ["O", 0.4743, 0.6299, 0.5369], ["O", 0.9252, 0.0623, 0.8986], ["O", 0.9115, 0.6424, 0.2046], ["O", 0.5633, 0.0184, 0.5497], ["Al", 0.267, 0.31, 0.2311], ["Si", 0.0651, 0.0468, 0.8898], ["O", 0.1099, 0.0119, 0.2987], ["O", 0.3901, 0.101, 0.135], ["Si", 0.2549, 0.3189, 0.876], ["N", 0.0007, 0.853, 0.1918], ["Si", 0.5926, 0.6332, 0.881], ["O", 0.2749, 0.6203, 0.791], ["Si", 0.2419, 0.1544, 0.4669], ["Al", 0.1451, 0.7931, 0.1844], ["Si", 0.3945, 0.5369, 0.4778], ["Al", 0.4577, 0.4317, 0.2438], ["N", 0.7262, 0.0981, 0.9608], ["O", 0.1577, 0.2727, 0.1413], ["O", 0.3062, 0.8137, 0.8738], ["O", 0.0026, 0.4631, 0.1176], ["Al", 0.3867, 0.7832, 0.2893], ["O", 0.4645, 0.4743, 0.3845], ["O", 0.1451, 0.8787, 0.4902], ["Si", 0.9777, 0.5465, 0.8483], ["Si", 0.9833, 0.4503, 0.6092], ["O", 0.034, 0.6956, 0.0546]]}, "run_times": ["r²SCAN and HSE06 on the channel in our DFT code, 2 runs (3 to 12 atoms): 8 to 30 s each on 16 vCPUs (AMD EPYC, Intel Xeon).", "melt, quench and vibrations of the glass with PET-MAD, 6 runs (119 atoms): 1,341 to 2,160 s each on 4 vCPUs (AMD EPYC, Intel Xeon).", "r²SCAN relaxation of the glass in our DFT code, 6 runs (119 atoms): 107 to 405 s each on 16 vCPUs (AMD EPYC, Intel Xeon).", "levels of the glass in our DFT code, once with HSE06 and twice with dielectric-dependent PBE0, 6 runs (119 atoms): 224 to 442 s each on 16 vCPUs (AMD EPYC, Intel Xeon).", "melt and quench of the film with PET-MAD, 16 runs (142 atoms): 2,195 to 3,516 s each on 4 vCPUs (AMD EPYC).", "relaxation of the sheet on the film with PET-MAD and D3, 16 runs (178 atoms): 545 to 875 s each on 4 vCPUs (AMD EPYC).", "r²SCAN+rVV10 relaxation of the stack in our DFT code, 16 runs (178 atoms): 58 to 179 s each on 16 vCPUs (AMD EPYC, Intel Xeon)."]}